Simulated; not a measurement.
{"formula": "SnTeSe", "space_group": "Pnma", "property": "orbital make-up of the electronic states", "method": {"name": "r²SCAN+rVV10, with Löwdin's projections of the states", "program": "our DFT code", "known_error": "In our tests on 61 crystals, our DFT code and VASP agreed within 0.05 eV on a centre and 1 point on a share nine times in ten, but another choice of orbitals often changes a share by 10 to 60% of itself, and typically moves a centre by 0.1 eV, or by 0.3 for an early metal's d and 0.7 for a metal's p."}, "notes": ["Our DFT code projects the states on free atoms' orbitals, made orthogonal by Löwdin's method, and our own script averages over energy, so counts and shares are approximate.", "A shell's centre is the mean energy of the middle 80% of its filled states, over all its element's atoms, and its marks are the means around their 10% and 90% points. Its count includes its share of the bonds, so a formally empty shell has one too.", "Energies are from the Fermi level, and states are counted down to −17 eV. A shell may have gaps between its marks, so its centre is a mean and needn't be a level. Weight in a distant band can pull a mark far out, and the centre too.", "Densities of states are of both spins, and are converged to about 5%, except beside narrow peaks and in dips. Those at the Fermi level are averaged over about 0.1 eV, so beside a steep edge they take in its tail.", "The rest of the states lies in shells that aren't named, such as most elements' outer s, or in no orbital, as between the atoms.", "These states are calculated without spin–orbit coupling, which would split Se 4p, Sn 5p and Te 5p."], "structure": {"cell": {"a": 16.053, "b": 4.051, "c": 5.883}, "sites": [["Sn", "4c", 0.186, 0.25, 0.1432], ["Te", "4c", 0.4586, 0.25, 0.6414], ["Se", "4c", 0.1972, 0.25, 0.6793]], "relaxed_in": "r²SCAN+rVV10", "starting_structure": "a calculated one from the Alexandria database"}, "values": {"filled_shells": {"Sn 5s": {"electrons_per_atom": 1.7, "centre_eV": -6.77, "lower_mark_eV": -10.9, "upper_mark_eV": -1.3}, "Sn 5p": {"electrons_per_atom": 2.0, "centre_eV": null, "lower_mark_eV": null, "upper_mark_eV": -1.7}, "Te 5s": {"electrons_per_atom": 1.9, "centre_eV": -11.54, "lower_mark_eV": -13.3, "upper_mark_eV": -7.1}, "Te 5p": {"electrons_per_atom": 4.1, "centre_eV": -3.07, "lower_mark_eV": -6.5, "upper_mark_eV": -1.0}, "Se 4p": {"electrons_per_atom": 4.5, "centre_eV": -3.28, "lower_mark_eV": -6.6, "upper_mark_eV": -1.4}}, "states_at_the_fermi_level_per_eV_per_atom": 0.12, "mean_states_per_eV_per_atom_in_ranges_from_the_fermi_level": {"−1.5 to 0 eV": 0.4, "−0.3 to 0 eV": 0.17, "0 to 0.3 eV": 0.15, "0 to 1.5 eV": 0.44}, "shares_at_the_fermi_level_percent": {"Te 5p": 60, "Sn 5p": 16, "Se 4p": 13, "Sn 5s": 7, "Te 5s": 1, "the rest": 3}, "states_at_the_fermi_level_per_eV_per_atom_of_its_element": {"Sn 5s": 0.025, "Sn 5p": 0.058, "Te 5s": 0.003, "Te 5p": 0.22, "Se 4p": 0.049}}, "ground_state": {"method": "r²SCAN+rVV10", "program": "our DFT code", "energy_above_hull_meV_per_atom": 85, "magnetic_order": "none"}, "notes_on_the_results": {"notes": ["Part of Sn 5p lies far down, among the s bands, which pull its lower mark down to −13.3 eV, and can pull its centre too, which comes out at −4.90 eV, so neither is given as a value.", "Within 1.5 eV of the Fermi level the density of states, per eV and atom and averaged over about 0.1 eV, is highest (1.01) at +0.90 eV. It stays above half of that from +0.48 to +1.08 eV. Unaveraged, it is under 0.002, as in a gap or a very light band, from about +1.34 to +1.54 eV."]}, "run_times": {"this_property": ["Our DFT code, r²SCAN+rVV10 single point with density of states (12 atoms, 162 k-points, 704-point k-mesh for the density of states): 46 s on 16 vCPUs (AMD EPYC)."]}}